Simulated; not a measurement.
{"formula": "SrCa3Ge2", "space_group": "Pmc2_1", "property": "point defect", "of": {"defect": "La on Sr's site"}, "method": {"name": "HSE06 supercell at one k-point, with the atoms held where r²SCAN left them after a search in PBEsol, and corrected for its size", "program": "VASP 6.6.1, with our DFT code for the band gap and the permittivities, and pydefect 0.10.1 for the correction"}, "notes": ["Charges from +1 to −1 were calculated, in a supercell of 48 atoms whose images lie 12.0 Å apart. There, at one mean-value k-point, away from Γ, VASP relaxed eleven defect structures with PBEsol, and then, with r²SCAN, the best at each charge that the defect held. A relaxation stops, often at its first step in the second functional, once it is predicted to gain under 4 meV more in the first or 8 meV in the second, and that gain is counted. One that runs out of steps may have up to 50 meV left. The size correction (after Kumagai and Oba) uses a static permittivity of 23 to 26 by axis.", "Where La has a partly filled d or f shell, its levels are less sure, since its structures and spins come from semilocal functionals, and a hybrid too can misplace such a shell.", "Only the nearest neighbours are listed, so longer bonds may be left out.", "A shallow level's depth isn't the hybrid's own, since the model takes its mass and permittivity from the study in r²SCAN."], "values": {"host_band_gap_eV": 0.82, "stable_charges": [1, 0], "transition_levels": [{"charges": "+1/0", "above_valence_band_eV": 0.82, "below_conduction_band_eV": 0.0, "kind": "shallow donor"}]}, "structure": {"cell": {"a": 4.894, "b": 9.051, "c": 7.909}, "sites": [["Sr", "2a", 0, 0.071, 0], ["Ca", "2a", 0, 0.33, 0.3693], ["Ca", "2b", 0.5, 0.1798, 0.6684], ["Ca", "2b", 0.5, 0.4262, 0.0429], ["Ge", "2a", 0, 0.3563, 0.7557], ["Ge", "2b", 0.5, 0.1489, 0.2795]], "relaxed_in": "r²SCAN", "starting_structure": "a calculated one from the Alexandria database"}, "ground_state": {"method": "r²SCAN", "program": "our DFT code", "energy_above_hull_meV_per_atom": 6, "magnetic_order": "none"}, "notes_on_the_results": {"notes": ["VASP then ran HSE06 on three of the defect's structures and on the perfect cell, with the atoms held. Those are the states that were stable in r²SCAN or might become so, with any other spin that lay lowest in PBEsol but that neither of the two could hold, and the hybrid hasn't tested any other charge. The valence-band top is the perfect cell's highest level, moved by r²SCAN's step from its k-point to the true top, and the gap of 0.8 eV is HSE06's by our DFT code.", "As the Fermi level rises through the gap, the defect's charge goes from +1 to 0. (+1/0) is shallow: no deeper state of its electron was found, and a hydrogen-like model with a calculated band mass of 0.28 free-electron masses binds it by under 0.01 eV. No negative state was found to be stable in the gap (though the crossing (+1/−1) lies only 0.22 eV inside the conduction band).", "Counting from the valence-band top, the study from r²SCAN's energies, in the same gap, has (+1/0) shallow, under 0.01 eV from the conduction-band bottom by a hydrogen-like model.", "At a charge of +1, it has 5 Ge at 3.06 to 3.55 Å and 6 Ca at 3.61 to 3.78 Å, where Sr had 5 Ge at 3.23 to 3.60 Å and 6 Ca at 3.59 to 3.77 Å.", "The remaining notes are on the crystal's structure and ground state.", "At its size, the gap in r²SCAN is typically 20 to 40% too narrow, by our tests, and can be under half the real one."], "on_the_method": {"known_error": "Twenty donors' levels were 0.13 eV from measured ones on average, but the eight deeper than 0.1 eV were 0.3 off and the worst 1.2."}}, "run_times": {"this_property": ["Our DFT code, r²SCAN single point (12 atoms, 45 k-points): 31 s on 4 vCPUs (Intel Xeon).", "Our DFT code, HSE06 single point with band energies (12 atoms, 54 k-points, bands at 2 k-points): 3.1 min on 16 vCPUs (AMD EPYC).", "Our DFT code, r²SCAN single point with band energies (12 atoms, 72 k-points, bands at 4 k-points): 28 s on 4 vCPUs (Intel Xeon).", "Our DFT code, r²SCAN DFPT Γ-point phonons, permittivity and Born charges with their ground state (12 atoms, 108 k-points, further k-points of its own for the field's response): 2.1 min on 16 vCPUs (AMD EPYC).", "pydefect, finite-size charge corrections, 13 runs: 2 to 3 s each on 4 vCPUs (AMD EPYC), summing to 35 s.", "Its runs, timed or not, include those on the perfect crystal, and the semilocal search for the defect's structures."]}}